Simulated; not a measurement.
{"formula": "CeVO4Cl", "space_group": "C2/m", "property": "Bader charges", "method": {"name": "r²SCAN, with Bader's analysis of the density", "program": "our DFT code", "known_error": "In our tests on over 100 crystals, our DFT code's and VASP's mean charges of an element differed by 0.01 e in the median, and by about 0.3 e at most, in perchlorates, where our DFT code's match a calculation with all the electrons."}, "notes": ["Sites are numbered by element in the order of the structure's list, and are given only where an element's atoms differ by 0.05 e or more.", "A Bader charge is not an oxidation state: in a salt it's usually smaller, and in an alloy it also counts how the atoms share the space.", "Our own script averages the atoms' charges, and gives any maximum of the density on a bond between two like atoms of a non-metal or metalloid to those atoms.", "The remaining notes are on the crystal's structure and ground state.", "The gap in r²SCAN is typically 20 to 30% too narrow, by our tests."], "structure": {"cell": {"a": 10.136, "b": 7.108, "c": 6.718, "beta": 106.1}, "sites": [["Ce", "4i", 0.2341, 0, 0.1277], ["V", "4i", 0.3628, 0, 0.7291], ["O", "4i", 0.2851, 0, 0.4725], ["O", "4i", 0.4654, 0, 0.2243], ["O", "8j", 0.1917, 0.3145, 0.1453], ["Cl", "4i", 0.0165, 0, 0.7661]], "relaxed_in": "r²SCAN", "starting_structure": "a calculated one from the Alexandria database"}, "values": {"mean_charges_e": {"Ce": 2.45, "V": 2.29, "O": -1.04, "Cl": -0.6}, "charges_of_unlike_sites_e": {"O1": -1.0, "O2": -1.0, "O3": -1.08}, "mean_basin_volumes_Å3": {"Ce": 15.6, "V": 7.6, "O": 15.7, "Cl": 29.2}}, "ground_state": {"method": "r²SCAN", "program": "our DFT code", "energy_above_hull_meV_per_atom": 0, "magnetic_order": "none"}, "run_times": {"this_property": ["Our DFT code, r²SCAN single point with Bader charges (14 atoms, 180 k-points): 12 s on 16 vCPUs (AMD EPYC)."]}}